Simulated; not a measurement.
{"formula": "AcScNpO6", "space_group": "P-31c", "property": "effective masses", "method": {"name": "r²SCAN without spin–orbit coupling or phonons, as the bare bands' conductivity masses, averaged over each edge's carriers at 300 K", "program": "The DFT code and BoltzTraP2 26.3.1"}, "notes": ["A carrier's mass is the harmonic mean over directions.", "The distance to the next band is the least at one k-point, among the states within 0.1 eV of the edge.", "A density-of-states mass is that of one band with both spins which would hold as many carriers.", "The moments are held in their order, which a real crystal may have lost at 300 K. Another order, even of nearly the same energy, can halve or double a heavy mass.", "Values are capped at 50 mₑ. A heavier mass is only rough, and the interpolation's noise can make it far too light.", "In reality an actinide's 5f bands are much changed by spin–orbit coupling and by correlation, which are left out, so the figures for any edge that is made of them are only a rough guide.", "The remaining notes are on the crystal's structure and ground state.", "A partly filled 5f shell has several states in r²SCAN, and a calculation can end in one that is up to 0.1 eV per atom above the lowest, with another gap and another ranking of the magnetic orders.", "The ground state's moments on neptunium are the spins alone, without the orbital moments that spin–orbit coupling brings. The real moments on neptunium, and their order, may be quite different, or they may vanish.", "r²SCAN puts the filled 5f levels of neptunium too high and the empty ones too low, so the real gap may be much wider than r²SCAN's, as it was by 1.5 to 2 eV in our tests of three dioxides.", "With spin–orbit coupling a gap in r²SCAN is usually too narrow, so it needn't be nearer the real one than the gap without.", "r²SCAN can choose the wrong magnetic order, or give one to a crystal that really has none."], "caution": "Some of these results are doubtful; see the notes after them.", "values": {"electron_mass_mₑ": 30, "electron_masses_by_direction_mₑ": {"in the ab plane": 26, "along c": 40}, "electron_density_of_states_mass_mₑ": 21, "effective_density_of_conduction_states_at_300_K_per_cm3": 2.4e+21, "conduction_bottom_at": "M", "distance_to_the_next_conduction_band_of_its_spin_eV": 0.0, "distance_to_the_conduction_bottom_of_the_other_spin_eV": 0.08, "hole_mass_mₑ": "over 50", "hole_masses_by_direction_mₑ": {"in the ab plane": "over 50", "along c": 38}, "hole_density_of_states_mass_mₑ": 17, "effective_density_of_valence_states_at_300_K_per_cm3": 1.8e+21, "valence_top_at": "Γ", "distance_to_the_next_valence_band_of_its_spin_eV": 0.0, "distance_to_the_valence_top_of_the_other_spin_eV": 0.67}, "structure": {"cell": {"a": 5.567, "c": 10.528}, "sites": [["Sc", "2c", "1/3", "2/3", 0.25], ["Ac", "2b", 0, 0, 0], ["Np", "2d", "2/3", "1/3", 0.25], ["O", "12i", 0.0067, 0.3705, 0.6446]], "relaxed_in": "r²SCAN", "starting_structure": "a calculated one from the Alexandria database"}, "ground_state": {"method": "r²SCAN", "program": "dft", "energy_above_hull_meV_per_atom": 0, "magnetic_order": "ferromagnetic", "kind_of_order_is_decided_in_this_method": false}, "notes_on_the_results": {"notes": ["Holes, whose edge lies at Γ: 170 mₑ in the ab plane and 38.0 along c, with a harmonic mean of 79. Their density-of-states mass, that of one band with both spins which would hold as many carriers as all their valleys do, is 17.2 mₑ. At the edge's own wavevector, the next band of its spin lies 0.09 eV lower. Among the states within 0.1 eV of the edge, that vertical distance falls to zero. The other spin's edge lies about 0.67 eV lower.", "The gap of these bands, 2.14 eV, is well under HSE06's, 3.86, so their edges may be other states than the real ones, or have other shapes.", "The interpolation failed our checks on a uniform k-mesh of 256 points, so these masses are from one of 600, with any finer points near the band edges.", "The remaining notes are on the crystal's structure and ground state.", "The magnetic order is undecided, since the lowest states are too close to rank with confidence.", "The gap depends on the order: in r²SCAN and on the same k-points, another state, with opposed spins and no net moment, has a gap that is 0.05 eV wider."], "on_the_method": {"known_error": "We have no test on magnets or on bands as narrow as its electrons' and holes', whose masses depend strongly on the functional, and whose real carriers often hop as small polarons."}}, "run_times": {"this_property": ["r²SCAN single point with band energies, 9 runs (18 atoms, 196 k-points, spin-polarised): from 34 s (bands at 72 k-points) to 1.8 min (bands at 320 k-points) on 16 vCPUs (Intel Xeon), summing to 10 min.", "BoltzTraP2, band interpolation and Boltzmann transport, 2 runs (18 atoms, 18 bands): 7 s (81 irreducible k-points) and 10 s (559 irreducible k-points) on 4 vCPUs (Intel Xeon).", "Together these used 2.8 vCPU-hours."]}}